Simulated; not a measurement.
{"compound": "C3H6F5NOSi", "formula": "C3H6F5NOSi", "g_per_mol": 195.2, "smiles": "C[N+]1(C)O[Si-]1(F)(F)C(F)(F)F", "crystal": "The start is a measured structure (at 150 K, 2005, Journal of the American Chemical Society; COD 4100353). As it's used here, it's in Pnma and is made of molecules, with 4 C3H6F5NOSi in a primitive cell.", "method": "Plane-wave PAW DFT in VASP 6.6.1, at 520 eV, without spin–orbit coupling. rev-vdW-DF2 relaxed the crystal, with its cell and in its starting symmetry unless a mode at Γ proved clearly unstable, and the free molecule. r²SCAN-D4, r²SCAN+rVV10 and, in all but the dearest crystals, PBE0-D4 are single points on those structures. The compound is taken to stay this crystal and to evaporate whole: melting, other crystal forms, the loss of a ligand and decomposition weren't calculated, so a value doesn't show that it can be sublimed. Each molecule is in a cube that keeps it over 9 Å from its images, with a dipole correction. The crystal's k-mesh is 2×2×2 for its energies, in a primitive cell of 8.7×8.8×10.1 Å. PBE0's exact exchange is cut off at 7 Å in both phases. No larger or smaller molecule was tried in the vapour. Every method shares rev-vdW-DF2's harmonic vibrations. The crystal has no thermal expansion or disorder, which overstates the entropy of sublimation and the pressure. The gas is ideal, with one conformer and any mirror image. Above its melting point the real pressure is the liquid's, which is lower. The vibrations come from finite differences, of 0.015 Å in the gas and 0.015 Å in the crystal, in a cell of 136 atoms at one k-point, with Phonopy and no dipole–dipole correction. Imaginary modes count as real, and none as under 8 cm⁻¹. By our own approximation, each group that can turn has a weak further spring, so that its entropy tends to a free rotor's and doesn't grow without limit.", "known_errors": ["In a check against measurements, rev-vdW-DF2 met our marks for enthalpies and temperatures, but missed our mark for changes between like compounds. They're mostly halides, carbonyls, cyclopentadienyls and β-diketonates, with no amide or alkoxide. Some vibrations, single points and gases' shapes were redone after its first scores.", "On 69 measured crystals the enthalpy's mean error was 13% in rev-vdW-DF2, 13% in r²SCAN-D4, 19% in r²SCAN+rVV10 and 11% in PBE0-D4, with biases of +8%, +3%, +17% and +3%. Part of that is the measurements', as two of one compound differ by 13% on average, in the 39 that have several. In rev-vdW-DF2 the change between 92 like pairs was off by 14 kJ/mol (81% of its mean size), with the right sign in 40 of the 53 changes of 10 kJ/mol or more.", "On 29, the kelvins at which a measured pressure is reached were off by 8%, 12%, 8% and 12%, in that order of methods, and the pressures by a mean 1.0, 1.6, 1.0 and 1.7 powers of ten. For the 16 metal-organics, hypothetical packings included, log10 of the calculated pressure over the measured one averaged +1.2, +1.9, +0.1 and +2.4, and 9 M(acac)3's entropies of sublimation were 12 to 20% too high, which r²SCAN+rVV10's high enthalpies offset.", "Hypothetical packings were off by 24% in 25 enthalpies and 15% in 6 temperatures, in rev-vdW-DF2. The worst temperature, ZrBr4's, was off by -44%.", "A second DFT program, our DFT code, repeated 44 early crystals' static energies on the same structures. It differed by a mean 1.5% in r²SCAN+rVV10, but was always lower in rev-vdW-DF2: by 4 to 7% for compounds with carbon, and by up to 18% for halides.", "In small crystals, 680 eV (six tested) or finer grids (five) moved the static energies by 0.6% at most. Another 3 Å on the least vacuum and the mesh's least repeat (eleven) moved them by up to 0.3%, or 2% in SbI3. A larger cell for the vibrations moved six crystals' entropies by up to 1.6%, and their lowest optical modes by up to 7%, but in 39 whose first cell had forces of over 0.04 eV/Å it moved the entropy by up to 6%, and in 17 of those a low mode by 10 to 58%. ", "For a random 30 early molecules of over 35 atoms, a longer search of the gas's shapes, from another seed, gained at most 0.6 kJ/mol (0.3% of the static energy). "], "spin": {"net_unpaired_electrons": "0", "about": "No other spin of the crystal's own molecule was calculated."}, "sublimation": [{"change": "C3H6F5NOSi, crystal → C3H6F5NOSi, gas", "static_energy_kJ_per_mol": {"rev-vdW-DF2": 72.5, "r²SCAN-D4": 71.4, "r²SCAN+rVV10": 79.9, "PBE0-D4": 65.6, "range": "14.3 kJ/mol, 20% of their mean size"}, "enthalpy_at_298_K_kJ_per_mol": {"rev-vdW-DF2": 67.4, "r²SCAN-D4": 66.2, "r²SCAN+rVV10": 74.7, "PBE0-D4": 60.5, "range": "14.2 kJ/mol, 21% of their mean size"}, "entropy_at_298_K_and_1_bar_J_per_mol_K": 183, "zero_point_change_kJ_per_mol": -2.7}], "vapour_pressure_over_the_crystal": {"°C": [-50, 0, 25, 50], "log10_Pa": {"r²SCAN-D4": [-1.0, 1.9, 3.0, 3.9], "r²SCAN+rVV10": [-3.0, 0.3, 1.5, 2.5], "PBE0-D4": [0.4, 3.0, 4.0, 4.8]}, "K_at_which_it_is_133_Pa_(1_Torr)": {"rev-vdW-DF2": 283, "r²SCAN-D4": 278, "r²SCAN+rVV10": 314, "PBE0-D4": 254, "range": "60 K, 21% of their mean size"}}, "parts_of_the_first_static_energy_kJ_per_mol": {"parting_the_rigid_molecules_in_rev-vdW-DF2": 78.3, "their_relaxing_in_the_gas_in_rev-vdW-DF2": -5.8, "the_D4_term_of_r²SCAN-D4": 29.6, "the_D4_term_of_PBE0-D4": 48.3}, "in_rev-vdW-DF2": {"mean_bonds_Å": {"measured": {"Si–F": 1.574, "Si–O": 1.642, "Si–C": 1.912, "Si–N": 1.904}, "relaxed_crystal": {"Si–F": 1.614, "Si–O": 1.675, "Si–C": 1.941, "Si–N": 1.904}, "gas": {"Si–F": 1.606, "Si–O": 1.667, "Si–C": 1.93, "Si–N": 2.027}}, "crystal": {"density_g_per_cm3": 1.675, "short_contacts_between_molecules_Å": {"F···C": 2.93, "F···H": 2.57, "O···N": 3.18}, "lowest_optical_modes_at_Γ_cm-1": "14 19 22 24 26 33 35 37 40 41 42 43", "space_group": "Pnma", "hall_symbol": "-P 2ac 2n", "cell_Å_and_degrees": [8.808, 10.064, 8.73, 90.0, 90.0, 90.0], "fractional_sites": "Si 0.8216 0.2500 0.5648; F 0.0132 0.1403 0.3466; F 0.8225 0.2500 0.2440; F 0.7191 0.1182 0.5449; O 0.9743 0.2500 0.6792; N 0.8336 0.2500 0.7826; C 0.8326 0.1281 0.8742; C 0.9206 0.2500 0.3662; H 0.9278 0.1285 0.9558; H 0.8396 0.0414 0.7986; H 0.7242 0.1258 0.9365"}, "gas": {"C3H6F5NOSi": {"search": "The learned potential OrbMol-v2 relaxed 16 shaken starts, with any groups turned, and no other isomer tried. DFT relaxed the shape that it has in the crystal's start, and the potential's lowest. They ended within 0.3 kJ/mol.", "dipole_D": 6.25, "symmetry_within_0.3_Å": {"symmetry_number": 1}, "lowest_modes_cm-1": "35 69 87 131 137 164 208 216 235 256 258 317", "structure_Å": "Si -0.081 -0.341 0.077; F -1.365 2.062 -0.345; F 0.056 2.106 1.339; F -1.899 1.119 1.572; F -1.347 -1.088 -0.569; F 0.361 -1.035 1.457; O 1.121 0.184 -0.951; N 1.291 -1.315 -1.054; C 1.057 -1.693 -2.446; C 2.633 -1.644 -0.578; C -0.863 1.312 0.693; H 1.802 -1.218 -3.106; H 0.046 -1.394 -2.741; H 1.143 -2.788 -2.513; H 3.396 -1.168 -1.215; H 2.745 -1.309 0.459; H 2.742 -2.738 -0.617"}}}, "notes_on_the_results": {"doubts": ["In the gas Si–N is over 6% from the crystal's length, so the molecule's own bonding changes as it leaves."]}, "run_times": ["r²SCAN single point on a molecule, to choose its spin, in VASP (17 atoms): 33 s on 16 vCPUs (AMD EPYC).", "rev-vdW-DF2 relaxation of a crystal and its cell in VASP (68 atoms): 221 s on 16 vCPUs (Intel Xeon).", "rev-vdW-DF2 force constants of a crystal by finite differences in VASP (136 atoms): 3,573 s on 16 vCPUs (AMD EPYC).", "phonons and free energies from the force constants, in Phonopy (68 atoms): 4 s on 4 vCPUs (Intel Xeon).", "single points on a crystal, up to r²SCAN+rVV10, in VASP (68 atoms): 166 s on 16 vCPUs (AMD EPYC).", "single points on a crystal, up to PBE0, in VASP (68 atoms): 1,416 s on 16 vCPUs (AMD EPYC).", "rev-vdW-DF2 single point on a molecule in its crystal's shape, in VASP (17 atoms): 164 s on 16 vCPUs (Intel Xeon).", "a search of a molecule's shapes, with the learned potential OrbMol-v2 (17 atoms): 20 s on 8 vCPUs (AMD EPYC).", "rev-vdW-DF2 relaxation of a molecule in VASP, 2 runs (17 atoms): 318 to 384 s each on 16 vCPUs (AMD EPYC).", "rev-vdW-DF2 force constants of a molecule by finite differences in VASP (17 atoms): 2,132 s on 16 vCPUs (AMD EPYC).", "single points on a molecule, up to r²SCAN+rVV10, in VASP (17 atoms): 179 s on 16 vCPUs (AMD EPYC).", "single points on a molecule, up to PBE0, in VASP (17 atoms): 98 s on 16 vCPUs (AMD EPYC)."]}